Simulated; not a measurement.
{"formula": "TlCeSe2", "space_group": "R-3m", "property": "Bader charges", "method": {"name": "r²SCAN+rVV10, with Bader's analysis of the density", "program": "our DFT code", "known_error": "In our tests on over 100 crystals, our DFT code's and VASP's mean charges of an element differed by 0.01 e in the median, and by about 0.3 e at most, in perchlorates, where our DFT code's match a calculation with all the electrons."}, "notes": ["A Bader charge is not an oxidation state: in a salt it's usually smaller, and in an alloy it also counts how the atoms share the space.", "Our own script averages the atoms' charges, and gives any maximum of the density on a bond between two like atoms of a non-metal or metalloid to those atoms.", "The values leave out spin–orbit coupling.", "The remaining notes are on the crystal's structure and ground state.", "r²SCAN leaves the 4f electron of trivalent Ce at the Fermi level, which can make an insulator a metal. A partly filled 4f shell has several states in r²SCAN, and a calculation can end in one that is up to 0.1 eV per atom above the lowest.", "r²SCAN+rVV10 can choose the wrong magnetic order, or give one to a crystal that really has none."], "caution": "The crystal's structure or ground state is in some doubt; see the notes after the results.", "structure": {"cell": {"a": 4.336, "c": 22.85}, "sites": [["Tl", "3a", 0, 0, 0], ["Ce", "3b", 0, 0, 0.5], ["Se", "6c", 0, 0, 0.2376]], "relaxed_in": "r²SCAN+rVV10", "starting_structure": "a calculated one from the Open Quantum Materials Database"}, "values": {"mean_charges_e": {"Tl": 0.56, "Ce": 1.79, "Se": -1.18}, "mean_basin_volumes_Å3": {"Tl": 31.8, "Ce": 21.5, "Se": 35.4}}, "ground_state": {"method": "r²SCAN+rVV10", "program": "our DFT code", "energy_above_hull_meV_per_atom": 0, "magnetic_order": "antiferromagnetic", "kind_of_order_is_decided_in_this_method": false}, "notes_on_the_results": {"notes": ["The remaining notes are on the crystal's structure and ground state.", "The magnetic order is undecided, since the lowest states are too close to rank with confidence.", "Beside the open 4f shell of trivalent Ce, the gap in r²SCAN+rVV10 usually opens at the 4f levels, and one of this size was typically a third of HSE06's in our tests."]}, "run_times": {"this_property": ["Our DFT code, r²SCAN+rVV10 single point with Bader charges (8 atoms, 196 k-points, spin-polarised): 67 s on 16 vCPUs (Intel Xeon)."]}}